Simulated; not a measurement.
{"step": "Ga–H → bare Ga + H on a nearby anion", "site": "a dangling bond on Ga, backed by three N", "place": "0.6 Å into the GaN from interface 1, the Ga face, (0001), of GaN under Si₃N₄", "stack": "Si₃N₄ on the polar faces of GaN", "series": ["the step X–H → bare X + H on a nearby anion (X is the site's own atom), at the dangling bonds in a stack of Si₃N₄ on the polar faces of GaN", "X–H → bare X + H on a nearby anion (X is the site's own atom), at the dangling bond that H159 leaves in a stack of Si₃N₄ on the polar faces of Al₀.₂₅Ga₀.₇₅N, and in stacks of the same bonding, by the channel's share of Al"], "model": "The clean cell has 292 atoms and is 11.5 × 11.5 Å in the plane. It repeats 12 Å of GaN and 11 Å of amorphous Si₃N₄, with no vacuum. In the plane the GaN has r²SCAN's lattice constant (a = 3.184 Å). The film is one small network of about 3.0 g/cm³, which stands in for the glass. 10% of its atoms are H, which its band edges and permittivity leave out. Interface 1 has 13 Ga–N bonds to the film. Interface 2 has seven N–Si bonds to the film, with three threefold N atoms left unbonded to it. Both faces' bonding was chosen by counting electrons, to fill every bond and to offset the crystal's polarisation. In r²SCAN the highest filled level, which lies mostly on N in the film, is 0.4 eV over the channel's valence edge. The cell has one twofold N atom, five fourfold N atoms and one fivefold Si atom. The cell is one of 48 networks that were annealed by switching bonds under a model of springs, with 21 H atoms on chosen sorts of site. The learned potential PET-MAD relaxed the lowest, and r²SCAN chose among eight for a low energy, a clean gap, a small field in the channel and a usual density. The cell was aged until 47 anneals and pushes with PET-MAD proposed nothing that r²SCAN put 0.01 eV lower. r²SCAN then relaxed its atoms and its period. A real interface has many local structures, and this is only one.", "method": "Plane-wave PAW DFT in our DFT code, with waves that fade out about a cutoff of 510 eV and end at 561, the one k-point (¼, ¼, ¼) and 0.01 eV of Gaussian smearing. A model of springs sketched routes for this step, with its possible partners and the sides from which they meet. A learned potential followed those, and proposed 4 routes. The meta-GGA r²SCAN took a single point at each one's top, and relaxed the ends of the lowest 1, with all atoms free in a fixed lattice. It ran a climbing-image nudged elastic band of five inner images on 1 of them. The screened hybrid HSE06 then relaxed that route's ends and band again. The values in the double range-separated hybrid HISS are single points on HSE06's structures. The values in the GGA RPBE are single points on r²SCAN's structures. The periodic images of each stage's fitted dipole are removed by this study's own model of layered dielectrics. Every functional's start, top and end were solved with a search for lower electronic states. This is one step at one site of one model, and another mechanism can be lower. The energies have no vibrations, tunnelling or temperature.", "known_errors": "Against 10 measured activation energies of H₂'s reaction with dangling bonds and of the H's loss, with zero-point terms, HSE06 was 0.35 eV off on average (16% of their size). That missed our marks, but beat predicting no change between like cases. The others' mean misses were: HISS 0.36 eV (17%), r²SCAN 0.39 eV (18%). At the Si and Ge of a channel, its barriers counted from H₂ in the gas were on average 0.33 eV too low (21%), and its energies to free an H atom 0.48 eV too high (18%). Some of the measured barriers count from H₂ dissolved in the oxide, which could move that first error by 0.1 eV (6%) either way. Those are all in Si, SiGe, SiC or SiO₂, and no other material's, passivant's or step's energy was checked. In 162 cases drawn at random, a wider search from another seed found a top over 0.1 eV lower in r²SCAN for 11, by up to 1.05 eV (65% of its barrier). In 124 cases, VASP's r²SCAN barrier on the same structures differed by 0.01 eV on average (0.9%).", "conventions": "The reaction energy is the end's less the start's. Each is this route's own local minimum, with the reactants or the products side by side, and their lowest form can lie well under it. Atoms keep their numbers in the clean stack, but for added ones and the site's own H, which follow those, and z runs across the layers. Each near atom is given in one periodic image, so a bond may cross the cell's edge. An IAO charge is an atom's charge in our DFT code's intrinsic atomic orbitals.", "bonds_in_HSE06": {"broken": ["Ga136–H293"], "formed": ["N291–H293"]}, "barrier_eV": {"HSE06": 1.65, "HISS": 1.96, "r²SCAN": 1.57, "RPBE": 1.28}, "reverse_barrier_eV": {"HSE06": 0.33, "HISS": 0.42, "r²SCAN": 0.28, "RPBE": 0.21}, "reaction_energy_eV": {"HSE06": 1.32, "HISS": 1.54, "r²SCAN": 1.29, "RPBE": 1.08}, "agreement_of_the_functionals": {"spread_of_the_barrier": "0.68 eV, or 41% of HSE06's barrier", "all_give_the_reaction_energy_one_sign": true}, "paths": {"HSE06": {"distance_along_it_angstrom": [0.0, 0.38, 0.77, 1.14, 1.55, 1.85, 2.18], "uncorrected_energy_eV": [0.0, 0.05, 0.31, 0.96, 1.65, 1.42, 1.34], "lengths_angstrom": {"Ga136–H293": [1.56, 1.56, 1.59, 1.76, 2.11, 2.4, 2.59], "N291–H293": [2.6, 2.44, 2.19, 1.82, 1.34, 1.08, 1.04]}}, "r²SCAN": {"distance_along_it_angstrom": [0.0, 0.39, 0.77, 1.16, 1.55, 1.86, 2.16], "uncorrected_energy_eV": [0.0, 0.05, 0.31, 0.98, 1.57, 1.37, 1.31], "lengths_angstrom": {"Ga136–H293": [1.56, 1.55, 1.59, 1.77, 2.11, 2.4, 2.57], "N291–H293": [2.59, 2.43, 2.18, 1.8, 1.34, 1.09, 1.05]}}}, "hydrogen's_vibrations_in_r²SCAN": {"moving_atoms_with_all_others_held": ["H293"], "harmonic_modes_per_cm": {"start": [638, 700, 1982], "top": ["1307i", 1101, 1219], "end": [1015, 1103, 2800]}, "zero_point_energy_to_add_eV": {"barrier": {"H": -0.062, "D": -0.044}, "reverse_barrier": {"H": -0.161, "D": -0.114}, "reaction_energy": {"H": 0.099, "D": 0.07}}}, "rates": {"about": "Estimates as (kT/h) exp(−barrier/kT), with any zero-point term above, and with no entropy or tunnelling. They are for atoms that already lie as at that end, so the supply of a reactant isn't in them. A barrier under 0.15 eV has none, nor has a path with no top between its ends, or an end that is held or that lies over a dip. The isotope ratio is from the harmonic partition functions of the modes above. An error of 0.1 eV is a factor of 18 at 125 °C, and of 6 at 400 °C.", "forward at 125 °C": {"log10_per_second": {"HSE06": -7.2, "HISS": -11.1, "r²SCAN": -6.2, "RPBE": -2.5}, "spread_in_decades": 8.6, "rate_over_that_with_D_for_every_moving_H": 2.0}, "forward at 400 °C": {"log10_per_second": {"HSE06": 1.3, "HISS": -1.1, "r²SCAN": 1.9, "RPBE": 4.0}, "spread_in_decades": 5.1, "rate_over_that_with_D_for_every_moving_H": 1.7}, "reverse at 125 °C": {"log10_per_second": {"HSE06": 10.8, "HISS": 9.6}, "spread_in_decades": 1.2, "rate_over_that_with_D_for_every_moving_H": 4.0}, "reverse at 400 °C": {"log10_per_second": {"HSE06": 11.9, "HISS": 11.2}, "spread_in_decades": 0.7, "rate_over_that_with_D_for_every_moving_H": 2.3}}, "electrons_in_HSE06": {"gap of GaN, eV": 3.21, "start": {"iao_charges": {"H293": -0.18, "Ga136": 0.68, "N291": -1.12}}, "top": {"iao_charges": {"H293": 0.15, "Ga136": 0.32, "N291": -0.99}, "localised orbitals over the valence edge of GaN": [{"eV": 1.38, "spin": "both", "filling": 1.0, "largest_shares": {"Ga136": 0.23, "H293": 0.19, "N291": 0.11, "N121": 0.08}}]}, "end": {"iao_charges": {"H293": 0.29, "Ga136": 0.19, "N291": -0.94}, "localised orbitals over the valence edge of GaN": [{"eV": 1.93, "spin": "both", "filling": 1.0, "largest_shares": {"Ga136": 0.33, "H186": 0.1, "H293": 0.1, "N121": 0.09}}]}}, "ends_in_HSE06": {"start": [{"atom": "H293", "bonds_angstrom": {"Ga136": 1.562}}, {"atom": "Ga136", "bonds_angstrom": {"H293": 1.562, "N129": 1.963, "N121": 1.964, "N122": 1.974}, "bond_angles_degrees": [104.3, 106.0, 109.0, 110.1, 111.2, 116.1]}, {"atom": "N291", "bonds_angstrom": {"Si229": 1.706, "Si203": 1.727, "Si194": 1.795}, "bond_angles_degrees": [88.1, 112.1, 126.3]}], "end": [{"atom": "H293", "bonds_angstrom": {"N291": 1.042}}, {"atom": "Ga136", "bonds_angstrom": {"N121": 2.079, "N129": 2.097, "N122": 2.12}, "bond_angles_degrees": [98.2, 101.8, 101.9]}, {"atom": "N291", "bonds_angstrom": {"H293": 1.042, "Si229": 1.762, "Si203": 1.807, "Si194": 1.939}, "bond_angles_degrees": [86.4, 108.1, 108.1, 110.5, 115.4, 124.0]}]}, "near_atoms_in_HSE06_angstrom": {"start": {"H293": [-0.9, 0.28, -0.74], "N291": [0.42, -0.44, 1.38], "H186": [-0.65, 1.42, 0.33], "Ga136": [-0.76, 0.48, -2.29], "Si229": [0.23, -2.11, 1.13], "N185": [-0.55, 2.16, 1.03], "Si194": [-1.2, -0.43, 2.15], "Si203": [1.92, -0.06, 2.15], "H160": [2.63, -0.13, -0.69], "N242": [-1.47, -2.06, 1.55], "N240": [0.9, -2.89, -0.17], "N121": [0.61, -0.81, -2.87], "Si193": [1.07, 2.67, 1.14], "N280": [-2.48, 0.6, 1.78], "N281": [2.26, 1.5, 1.72], "H156": [-2.82, -1.73, 0.36], "N122": [-0.28, 2.29, -2.9], "N129": [-2.52, 0.01, -3.0], "N285": [0.62, -2.68, 2.76], "N181": [1.48, 0.12, 3.8], "N277": [-1.25, -0.92, 3.87], "Si197": [-1.03, -2.51, 3.17], "H182": [0.94, -0.62, 4.21]}, "top, those over 0.1 Å from the start": {"H293": [0.0, 0.0, 0.0], "N291": [0.36, -0.41, 1.23], "H186": [-0.72, 1.51, 0.25], "Ga136": [-0.66, 0.44, -1.96], "H160": [2.76, -0.09, -0.68], "N129": [-2.45, 0.02, -2.92], "N285": [0.65, -2.58, 2.76]}, "end, those over 0.1 Å from the start": {"H293": [0.31, 0.01, 0.39], "H186": [-0.73, 1.51, 0.22], "Ga136": [-0.71, 0.47, -1.95], "Si194": [-1.32, -0.45, 2.18], "H160": [2.77, -0.08, -0.67], "H182": [1.01, -0.67, 4.27]}}, "run_times": ["r²SCAN relaxation in our DFT code (292 atoms): 60 s on 16 vCPUs (AMD EPYC).", "r²SCAN single point with a search for lower states in our DFT code, 4 runs (292 atoms): 124 to 218 s each on 16 vCPUs (AMD EPYC, Intel Xeon).", "sketches of the reaction's routes from a model of springs: 5 s on 2 vCPUs (AMD EPYC).", "searches for saddles and their ends with a learned potential, and not DFT (292 atoms): 22 s on one shared H100.", "r²SCAN single point in our DFT code, 4 runs (292 atoms): 69 to 207 s each on 16 vCPUs (Intel Xeon).", "r²SCAN relaxation of a reaction's end in our DFT code, 2 runs (292 atoms): 122 to 175 s each on 16 vCPUs (AMD EPYC, Intel Xeon).", "r²SCAN elastic band in our DFT code (292 atoms): 832 s on 16 vCPUs (AMD EPYC).", "HSE06 relaxation in our DFT code (292 atoms): 520 s on 16 vCPUs (AMD EPYC).", "HSE06 single point with a search for lower states in our DFT code (292 atoms): 599 s on 32 vCPUs (AMD EPYC).", "HSE06 relaxation of a reaction's end in our DFT code (292 atoms): 357 s on 16 vCPUs (Intel Xeon).", "HSE06 relaxation of a reaction's end in our DFT code (292 atoms): 20 s on one H100.", "HSE06 elastic band in our DFT code (292 atoms): 86 s on one H100.", "HSE06 single point with a search for lower states in our DFT code, 3 runs (292 atoms): 38 to 41 s each on one H100.", "HISS single point with a search for lower states in our DFT code, 3 runs (292 atoms): 62 to 89 s each on one H100.", "HISS single point with a search for lower states in our DFT code (292 atoms): 620 s on 32 vCPUs (AMD EPYC).", "RPBE single point with a search for lower states in our DFT code, 4 runs (292 atoms): 113 to 209 s each on 16 vCPUs (AMD EPYC, AMD EPYC 9755, Intel Xeon).", "r²SCAN displacements of hydrogen in our DFT code, 3 runs (292 atoms): 292 to 1,555 s each on 16 vCPUs (Intel Xeon)."]}